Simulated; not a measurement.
{"conductor": "TiSi2 (C54)", "space_group": "Fddd (70)", "shape": "a free-standing wire along [001]", "atoms_in_the_bare_cut's_repeat": "Ti10Si20", "nominal_diameter_nm_at_r²SCAN's_lattice": 0.79, "series": ["The wires of TiSi2 (C54) along [001]", "Conductors' bare wires of about 0.8 nm in diameter"], "about": "The ballistic conductance counts the channels that are open along the current, with the atoms at rest. It's the most that this perfect periodic structure could pass, with ideal contacts, and isn't a resistivity: a real line conducts far less once it's longer than a mean free path, and roughness can scatter its surface's states most.", "method": "Plane-wave PAW DFT in VASP, in r²SCAN, PBEsol and RPBE, at 450 eV, with the datasets Si and Ti_pv, about 11 Å of vacuum and no dipole correction. The structure is r²SCAN's, and in PBEsol and RPBE it's scaled evenly to that method's own bulk volume, without being relaxed again. The self-consistent run, which gives the work function, has a Gaussian smearing of 0.06 eV, and k-points that span 60 Å or more. In its fixed potential we took the bands and their slopes at 24 k-points in r²SCAN, on a mesh that is 3 times as fine near the Fermi level. Our own script then continued each level linearly across its cell of that mesh, found the chemical potential at 300 K, and averaged the number of open channels over the electrons' energies. The bulk's values are calculated likewise, along the same direction. The nominal diameter and cross-section are those of a cylinder that holds the conductor's atoms at the bulk's mean volume for an atom. The excess energy is at 0 K, over as much of the bulk crystal as its atoms make. 1 fΩ m² is 10⁻¹⁵ Ω m², and one quantum is 77.5 µS.", "structure_found_by": "Of the round cuts of about this diameter through the crystal, we took the one that breaks the fewest bonds for its girth and keeps near the formula, by a count of bonds and not by DFT. It keeps r²SCAN's bulk lattice along its axis, in the shortest repeat. PBEsol relaxed all its atoms, both as cut and from a shaken start with no symmetry. The shaken one ended no lower, to within 9 meV, so r²SCAN then relaxed the other. Longer repeats and other packings weren't searched, so it needn't be the lowest form, and a real wire might reconstruct or break up. r²SCAN's relaxation has 0.1 eV of smearing, and k-points that span 40 Å or more. With those it also tried a start with parallel moments and one with mixed signs. No moment of 0.1 μB stayed that lowers the cell by 3 meV, so the final runs start with no spin. r²SCAN was also searched again with its final run's settings, from parallel and mixed moments, and the lowest settled state is taken if it's over 3 meV lower, in that method alone and with no further relaxation.", "tests": "Our sums gave free electrons' exact conductance within 1% in one, two and three dimensions, but they can miscount at a node or a small gap, usually upwards, unless the mesh there is very fine. Several metals' bulk conductances are within about 1% of those that a second code, our DFT code, gave by another method, and CoSi's and CuAl2's within 3%. A finer mesh moved most tested bulks' by at most about 1%. In six wires, of Cu, Ru, Mo, NiAl, CoSi and NbAs, a cutoff of 600 eV, 5 Å more vacuum or denser k-points in the self-consistent run moved r²SCAN's conductance by at most 1.3%, its excess energy by 0.2% and its work function by 0.09 eV (2%). Two other settings matter more. ", "lab_check": "The conductance hasn't been checked against measurements. The work functions missed our check, on 24 clean faces of ten elements, in films of 1.5 nm or more, against Derry, Kern and Worth's recommended values (as arXiv:1902.07811 quotes them). On average r²SCAN's were 0.28 eV (5.9%) off, PBEsol's 0.20 eV (4.2%) and RPBE's 0.41 eV (8.7%), mostly too low, where our mark was 5%. Their changes between faces were 38 to 43% off, against a mark of 35%, though about 89% had the right sign.", "doubts": ["Some of these results are doubtful; see the notes after them."], "results": {"r²SCAN": {"ballistic_conductance_along": {"[001]": {"in_quanta_of_2e2_over_h": 0.147, "per_area_of_the_cross_section_per_fOhm_m2": 0.0232, "the_bulk's_per_fOhm_m2": 0.535, "over_the_bulk's": 0.0433, "quanta_with_the_chemical_potential_shifted_by_eV": {"-0.2": 1.68, "-0.1": 1.07, "+0.1": 0.866, "+0.2": 1.24}, "conductivity_over_the_bulk's_if_all_states_had_one_lifetime": 0.0071}}, "gap_eV": 0.15, "density_of_states_at_the_chemical_potential_per_eV_and_atom_of_the_conductor": 0.106, "the_bulk's_density_of_states": 0.356, "work_function_eV": 3.95, "excess_energy_eV_per_atom": 0.859, "excess_energy_per_nominal_surface_J_m2": 1.95}, "PBEsol": {"lengths_scaled_by": 0.9958, "ballistic_conductance_along": {"[001]": {"in_quanta_of_2e2_over_h": 0.263, "per_area_of_the_cross_section_per_fOhm_m2": 0.0417, "the_bulk's_per_fOhm_m2": 0.539, "over_the_bulk's": 0.0774, "quanta_with_the_chemical_potential_shifted_by_eV": {"-0.2": 1.41, "-0.1": 1.66, "+0.1": 0.882, "+0.2": 1.37}, "conductivity_over_the_bulk's_if_all_states_had_one_lifetime": 0.014}}, "gap_eV": 0.12, "density_of_states_at_the_chemical_potential_per_eV_and_atom_of_the_conductor": 0.17, "the_bulk's_density_of_states": 0.38, "work_function_eV": 3.98, "excess_energy_eV_per_atom": 0.949, "excess_energy_per_nominal_surface_J_m2": 2.17}, "RPBE": {"lengths_scaled_by": 1.0101, "ballistic_conductance_along": {"[001]": {"in_quanta_of_2e2_over_h": 0.259, "per_area_of_the_cross_section_per_fOhm_m2": 0.0399, "the_bulk's_per_fOhm_m2": 0.528, "over_the_bulk's": 0.0755, "quanta_with_the_chemical_potential_shifted_by_eV": {"-0.2": 1.36, "-0.1": 1.53, "+0.1": 0.897, "+0.2": 1.45}, "conductivity_over_the_bulk's_if_all_states_had_one_lifetime": 0.0128}}, "gap_eV": 0.11, "density_of_states_at_the_chemical_potential_per_eV_and_atom_of_the_conductor": 0.184, "the_bulk's_density_of_states": 0.397, "work_function_eV": 3.84, "excess_energy_eV_per_atom": 0.758, "excess_energy_per_nominal_surface_J_m2": 1.68}}, "agreement_on_the_conductance_per_area": {"[001]": {"range_across_methods_as_percent_of_their_mean": 53, "it_is": "below the bulk's in every method"}}, "inside_the_wire": {"about": "In r²SCAN.", "a_bond_joins_atoms_of_the_ideal_cut_within_A": 3.06, "percent_of_the_bulk's_bonds_lost": 33, "mean_change_in_a_bond's_length_percent": -1.9, "widest_distance_across_between_nuclei_A": 7.1, "percent_of_atoms_that_lost_a_bond": 87}, "structure_in_r²SCAN": {"repeat_A": [[8.5245, 0.0, 0.0]], "currents'_directions": {"[001]": [1.0, 0.0, 0.0]}, "atoms_A": [["Si", 0.001, 5.227, 7.777], ["Ti", 4.262, 4.137, 8.41], ["Si", 2.106, 4.294, 6.991], ["Si", 6.42, 5.449, 8.974], ["Ti", 6.398, 5.205, 6.38], ["Si", 6.582, 3.062, 8.046], ["Ti", 2.129, 6.427, 8.486], ["Si", 1.944, 3.923, 9.527], ["Si", 0.0, 2.555, 9.331], ["Si", 4.26, 6.369, 7.106], ["Si", 4.198, 3.96, 5.756], ["Ti", 0.036, 3.007, 6.383], ["Si", 4.328, 6.356, 9.878], ["Ti", -0.036, 5.343, 10.396], ["Si", 2.211, 6.545, 5.802], ["Ti", 2.215, 1.783, 8.248], ["Si", 4.345, 1.698, 7.057], ["Si", -0.105, 5.248, 4.97], ["Si", 6.3, 7.592, 7.6], ["Ti", 6.31, 3.115, 10.538], ["Si", 4.177, 4.103, 11.198], ["Si", 0.115, 7.679, 9.157], ["Si", 6.162, 2.45, 5.769], ["Ti", -0.002, 7.454, 6.493], ["Si", 4.264, 1.872, 9.725], ["Ti", 2.126, 4.405, 4.443], ["Si", 2.288, 2.139, 5.664], ["Si", 2.363, 5.599, 11.185], ["Ti", 6.403, 7.719, 10.131], ["Si", 6.234, 5.536, 11.502]]}, "notes_on_the_results": {"doubts": ["An atom moved by 0.9 Å from the ideal cut, so this has partly rebuilt itself, and may no longer have the named faces or the crystal's packing.", "In r²SCAN, PBEsol and RPBE it has a gap, so only thermal carriers conduct, and their number is very unsure, as these functionals usually underestimate gaps. The work function is then counted from within that gap."]}, "run_times": ["r²SCAN relaxation of a bulk crystal, in VASP, 2 runs (6 atoms): 101 to 345 s each on 16 vCPUs (AMD EPYC).", "r²SCAN bands of a bulk crystal, in VASP (6 atoms): 865 s on 32 vCPUs (AMD EPYC).", "PBEsol relaxation of a bulk crystal, in VASP, 2 runs (6 atoms): 52 to 232 s each on 16 vCPUs (AMD EPYC).", "PBEsol bands of a bulk crystal, in VASP (6 atoms): 338 s on 32 vCPUs (Intel Xeon).", "RPBE relaxation of a bulk crystal, in VASP, 2 runs (6 atoms): 48 to 154 s each on 16 vCPUs (AMD EPYC).", "RPBE bands of a bulk crystal, in VASP (6 atoms): 447 s on 32 vCPUs (AMD EPYC).", "PBEsol relaxation of a wire, in VASP, which ended unfinished, 2 runs (30 atoms): 1,282 to 1,599 s each on 32 vCPUs (AMD EPYC).", "PBEsol relaxation of a wire, in VASP, 2 runs (30 atoms): 178 to 695 s each on 32 vCPUs (AMD EPYC).", "r²SCAN relaxation of a wire, in VASP (30 atoms): 1,552 s on 32 vCPUs (AMD EPYC).", "r²SCAN single point of a wire, in VASP, 4 runs (30 atoms): 517 to 1,021 s each on 32 vCPUs (AMD EPYC, Intel Xeon).", "r²SCAN bands of a wire, in VASP (30 atoms): 1,891 s on 32 vCPUs (AMD EPYC).", "r²SCAN single point of a bulk crystal, in VASP (6 atoms): 246 s on 16 vCPUs (AMD EPYC).", "PBEsol bands of a wire, in VASP (30 atoms): 1,178 s on 32 vCPUs (AMD EPYC).", "PBEsol single point of a bulk crystal, in VASP (6 atoms): 88 s on 16 vCPUs (Intel Xeon).", "RPBE bands of a wire, in VASP (30 atoms): 512 s on 32 vCPUs (AMD EPYC).", "RPBE single point of a bulk crystal, in VASP (6 atoms): 115 s on 16 vCPUs (AMD EPYC)."]}